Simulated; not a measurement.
{"formula": "MgTeO3", "space_group": "Pnma", "property": "relaxed structure and formation energy", "method": {"name": "r²SCAN", "program": "our DFT code", "known_error": "On oxides and halides in our tests, it missed measured formation enthalpies by 0.07 eV per atom and volumes by 1% on average. Its competing phases and elements may have used any of our builds. Put on one zero, their energies agreed within 0.13 meV per atom in nine of ten, but about one magnetic run in fifty ended in another state."}, "notes": ["A learned potential took the relaxation's first steps, and DFT finished it. No distortion of lower symmetry was looked for, except any that an order of spins or orbitals brings, so the crystal may be unstable against one.", "The values with spin–orbit coupling rest on a further run, with no atom moved. All the others leave it out. In our tests on six compounds, our DFT code and VASP differed by 0.01 eV per atom on average in the coupling's effect on the formation energy.", "The hull is built from a list of measured and predicted phases of these elements, in the same method. Most of those were relaxed by a learned potential and then loosely by DFT, which in a few left the potential's cell as it was.", "A label such as O1 counts that element's sites, in the structure's order.", "The formation energy is relative to hcp Mg, trigonal Te and O₂ molecules.", "The gap in r²SCAN is typically 20 to 30% too narrow, by our tests."], "structure": {"cell": {"a": 5.999, "b": 7.641, "c": 5.292}, "sites": [["Mg", "4a", 0, 0, 0], ["Te", "4c", 0.009, 0.25, 0.4871], ["O", "4c", 0.4477, 0.25, 0.6604], ["O", "8d", 0.1814, 0.5672, 0.6413]], "relaxed_in": "r²SCAN", "before_relaxation": {"source": "a guess, made by putting other elements into another crystal's structure, and relaxing or resizing it with learned potentials", "space_group": "Pnma", "cell": {"a": 5.962, "b": 7.648, "c": 5.267}, "sites": [["Mg", "4a", 0, 0, 0], ["Te", "4c", 0.0138, 0.25, 0.4851], ["O", "4c", 0.4472, 0.25, 0.6592], ["O", "8d", 0.1808, 0.5667, 0.6443]]}}, "values": {"formation_energy_eV_per_atom": -1.849, "energy_above_hull_meV_per_atom": 62, "cohesive_energy_eV_per_atom": 4.35, "band_gap_eV": 3.91, "gap_is_direct": false, "least_direct_gap_eV": 4.01, "density_g_per_cm3": 5.47, "volume_Å3_per_atom": 12.13, "magnetic_order": "none", "formation_energy_with_spin_orbit_eV_per_atom": -1.838, "band_gap_with_spin_orbit_eV": 3.85, "least_direct_gap_with_spin_orbit_eV": 3.96, "dimensions_of_bonding": 3, "is_polar": false, "nearest_neighbours_Å": {"Te–O": 1.9, "Mg–O": 2.11}, "neighbours": {"Mg": "6 O (2 at 2.11, 2 at 2.12 and 2 at 2.25 Å) [MgO₆ octahedron, angles 85 to 95°]", "Te": "3 O (1 at 1.90 and 2 at 1.93 Å) [TeO₃ trigonal pyramid]", "O1": "1 Te at 1.90 Å and 2 Mg at 2.11 Å", "O2": "1 Te at 1.93 Å and 2 Mg at 2.12 and 2.25 Å"}, "shortest_distances_of_other_pairs_Å": {"Mg–Mg": 3.82}, "lowest_mixture_of_other_formulas": [{"formula": "Mg2Te3O8", "space_group": "C2/c", "share_of_atoms": 0.65, "formation_energy_eV_per_atom": -1.742, "structure_is_from": "the Materials Project"}, {"formula": "Mg3TeO6", "space_group": "R-3", "share_of_atoms": 0.333, "formation_energy_eV_per_atom": -2.336, "structure_is_from": "the Materials Project"}, {"formula": "Te", "share_of_atoms": 0.017}], "energy_above_that_mixture_meV_per_atom": 62}, "notes_on_the_results": {"notes": ["Through its 6 O, Mg shares corners with 6 Mg (Mg–O–Mg 129 to 133°) and 6 Te. Through its 3 O, Te shares corners with 6 Mg.", "Only estimates put some other structures of this formula higher, so one may still be lower. They rest partly on a stored DFT result in our DFT code's r²SCAN+rVV10, shifted by a fit to the scale of our DFT code's r²SCAN, and partly on a structure that a learned potential relaxed, and DFT didn't. The nearest are in space groups P2_1/c and P2_1/m, and are estimated to lie about 10 and 105 meV per atom higher.", "The relaxed crystal is itself among the listed phases, one built by analogy with a form of MgSeO₃.", "No moments survive from a start with parallel spins.", "The band gap is indirect, from a point near k = (0, 0, 0.17) to a point near k = (0.01, 0.42, 0.31). The least direct gap lies at a point near k = (0.01, 0.34, 0.25). Here k is in the reciprocal axes of the conventional cell."]}, "run_times": {"relaxation_and_ground_state": ["The learned potential PET-MAD, first guess at the structure, which DFT may not use (20 atoms): 13 s on 4 vCPUs (AMD EPYC).", "Our DFT code, r²SCAN single point, 3 runs (20 atoms): from 9 s (24 k-points) to 23 s (160 k-points) on 4 vCPUs (AMD EPYC), summing to 53 s.", "Our DFT code, r²SCAN relaxation (20 atoms, 54 k-points, 9 steps): 12 s on 16 vCPUs (AMD EPYC).", "Our DFT code, r²SCAN single point with band energies (20 atoms, 36 k-points, bands at 73 k-points): 12 s on 16 vCPUs (AMD EPYC).", "Our DFT code, r²SCAN single point with band energies, 2 runs (20 atoms, 36 k-points): 15 s (bands at 30 k-points) and 27 s (bands at 37 k-points) on 4 vCPUs (AMD EPYC).", "Our DFT code, r²SCAN+SOC single point with band energies (20 atoms, 24 k-points, bands at 16 k-points): 16 s on 16 vCPUs (AMD EPYC).", "Together these used 18 vCPU-minutes."]}}